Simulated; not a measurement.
{"material": "ZrO2 with Sn on 6.25% of the cation sites, stress-free", "wanted": "its permittivity, stiffness and piezoelectric constants", "series": ["ZrO2 with 2 X on cation sites, in a cell of 32 formula units, stress-free: the element X changes", "Fluorite oxides with 2 Sn on cation sites, in a cell of 32 formula units, stress-free: the host changes", "ZrO2 with n Sn on cation sites, in a cell of 32 formula units, stress-free: the number n changes"], "method": "Plane-wave PAW DFT in our DFT code, at 0 K, in a neutral periodic cell of 32 formula units, Zr30Sn2O64, with a smooth cutoff centred at 570 eV (510 in HSE06). Structures were searched with the learned potential PET-MAD, and relaxed on the forces of r²SCAN+rVV10. The cations are in one fixed quasi-random arrangement. The search for the tetragonal phase leans against forms in which Hf and Zr lose their eighth bond, so such a form can lie lower. The cell's edges are relaxed and its angles held, but for the monoclinic one. Values in r²SCAN, PBEsol, LDA and HSE06 are each relaxed again in that functional, on its own lattice. Gaps are between the last filled and the first empty level on four k-points that include Γ, after a search for lower electronic states. Optical permittivities and Born charges are by perturbation theory, on k-points that our DFT code refines. The ions' harmonic response, the stiffness and the Berry phases are by finite differences on the k-point (¼, ¼, ¼), and in HSE06 on those four points.", "definitions": "Permittivities are relative and at fixed strain, stiffnesses are at fixed field, and piezoelectric constants are the proper ones. All are those of one domain, with no part from moving walls, hopping defects or a change of phase. Axes 1, 2 and 3 are x, y and z, which lie along or near each cell's a, b and c. In the polar phase a is the long axis, and c points along the polarisation as counted from the fluorite structure. The tetragonal phase has a cell like the fluorite's, and its fourfold axis is that of its largest shift, which is usually a. d33f is along c, with the plane across it clamped. A mean is a third of the trace. The effective polar frequency is that at which one vibration with all the Born charges' strength would give the ions' part of the permittivity. The shifts are means along axis 3, for a field or a strain along it, and linearity is tested only there. Coordinations are Hoppe's effective ones.", "known_errors": ["Mean errors of r²SCAN+rVV10 against measurements at room temperature, with marks that were set beforehand: monoclinic and polar fluorites' static permittivity, 17% on 4 values (mark 25%); bulk yttria-stabilised zirconia's static permittivity, 21% on 4 values (mark 20%) and 44% on 1 change with doping, which misses; doped tetragonal and cubic films' static permittivity, 41% on 6 values (mark 25%), which misses; yttria-stabilised zirconia's optical permittivity, 9% on 1 value (mark 10%).", "For HfO2 and its alloys alone, the sizes were off by these amounts: static permittivity −31 to +145% (8 values).", "For ZrO2 and its alloys alone, the sizes were off by these amounts: static permittivity −11 to +27% (6 values); optical permittivity +9% (1 value).", "Laboratories differ by up to about half on these permittivities. Stiffnesses, piezoelectric constants, strained films and uncompensated vacancies weren't checked against measurements.", "Against denser k-meshes, in one or two doped cells, the semilocal permittivities, stiffnesses and e33 moved by 0.2% at most, and the shears' e by under 2%, but the one k-point splits tetragonal HfO2's two equal principal values by up to 6%.", "In 16 polar cells VASP, along our DFT code's patterns of shifts, differed on average by 2.9% in the ions' part of ε33, 3.7% in e33 and 0.6% in C33.", "In 3 doped hafnias, the standard deviation between two or three quasi-random arrangements was 0 to 2% in the monoclinic phase's mean static permittivity, 1 to 5% in the polar one's, 18 to 39% in the tetragonal one's and 7 to 43% in e33.", "In 5 doped zirconias, the standard deviation between two or three quasi-random arrangements was 0 to 1% in the monoclinic phase's mean static permittivity, 1 to 10% in the polar one's, 2 to 7% in the tetragonal one's and 3 to 32% in e33."], "phases": {"polar orthorhombic (Pca2₁)": {"mean_static_permittivity": {"r²SCAN+rVV10": 25.0, "r²SCAN": 26.0, "PBEsol": 26.2, "LDA": 24.3, "HSE06": 24.8}, "static_permittivity_11_22_33": {"r²SCAN+rVV10": [20.9, 26.4, 27.6], "r²SCAN": [21.1, 27.7, 29.0], "PBEsol": [22.1, 28.4, 28.3], "LDA": [20.8, 26.2, 25.9], "HSE06": [20.2, 26.5, 27.7]}, "mean_optical_permittivity": {"r²SCAN+rVV10": 5.03, "r²SCAN": 5.0, "PBEsol": 5.5, "LDA": 5.48, "HSE06": 4.65}, "e33_C_per_m2": {"r²SCAN+rVV10": -2.04, "r²SCAN": -2.02, "PBEsol": -1.87, "LDA": -1.97, "HSE06": -1.89}, "e31_C_per_m2": {"r²SCAN+rVV10": -2.41, "r²SCAN": -2.94, "PBEsol": -2.19, "LDA": -1.62, "HSE06": -2.93}, "e32_C_per_m2": {"r²SCAN+rVV10": -2.15, "r²SCAN": -2.27, "PBEsol": -2.0, "LDA": -1.83, "HSE06": -2.13}, "e15_C_per_m2": {"r²SCAN+rVV10": -0.36, "r²SCAN": -0.44, "PBEsol": -0.34, "LDA": -0.24, "HSE06": -0.45}, "e24_C_per_m2": {"r²SCAN+rVV10": 0.62, "r²SCAN": 0.61, "PBEsol": 0.67, "LDA": 0.69, "HSE06": 0.55}, "d33_pm_per_V": {"r²SCAN+rVV10": -3.4, "r²SCAN": -3.1, "PBEsol": -3.1, "LDA": -3.8, "HSE06": -2.7}, "d31_pm_per_V": {"r²SCAN+rVV10": -5.3, "r²SCAN": -8.5, "PBEsol": -4.7, "LDA": -2.0, "HSE06": -8.9}, "d32_pm_per_V": {"r²SCAN+rVV10": -2.9, "r²SCAN": -2.8, "PBEsol": -2.8, "LDA": -2.6, "HSE06": -2.3}, "d15_pm_per_V": {"r²SCAN+rVV10": -4.4, "r²SCAN": -6.1, "PBEsol": -4.4, "LDA": -2.7, "HSE06": -6.5}, "d24_pm_per_V": {"r²SCAN+rVV10": 7.0, "r²SCAN": 7.0, "PBEsol": 8.3, "LDA": 8.0, "HSE06": 6.1}, "d33f_pm_per_V": {"r²SCAN+rVV10": -5.62, "r²SCAN": -5.58, "PBEsol": -5.3, "LDA": -5.35, "HSE06": -5.0}, "C11_C22_C33_GPa": {"r²SCAN+rVV10": [334, 379, 366], "r²SCAN": [292, 374, 365], "PBEsol": [331, 368, 356], "LDA": [380, 388, 369], "HSE06": [285, 388, 381]}, "C23_C13_C12_GPa": {"r²SCAN+rVV10": [118, 88, 128], "r²SCAN": [114, 70, 107], "PBEsol": [119, 94, 130], "LDA": [129, 116, 156], "HSE06": [119, 67, 105]}, "C44_C55_C66_GPa": {"r²SCAN+rVV10": [87, 82, 123], "r²SCAN": [84, 73, 116], "PBEsol": [81, 78, 117], "LDA": [86, 88, 128], "HSE06": [88, 70, 115]}, "Hill_bulk_and_shear_moduli_GPa": {"r²SCAN+rVV10": [193, 106], "r²SCAN": [177, 101], "PBEsol": [193, 100], "LDA": [215, 108], "HSE06": [179, 102]}, "gap_eV": {"r²SCAN+rVV10": 4.2, "r²SCAN": 4.2, "PBEsol": 3.55, "LDA": 3.6, "HSE06": 5.38}, "lattice_constants_A": {"r²SCAN+rVV10": [5.275, 5.057, 5.083], "r²SCAN": [5.297, 5.068, 5.099], "PBEsol": [5.263, 5.048, 5.073], "LDA": [5.217, 5.014, 5.033], "HSE06": [5.285, 5.053, 5.086]}, "what_explains_them_in_r²SCAN+rVV10": {"volume_per_cation_site_A3": 33.9, "density_g_per_cm3": 6.12, "by_element": {"Sn": {"coordination": 6.4, "bond_A": 2.114, "bader_charge_e": 2.6, "mean_born_charge_e": 4.61, "shift_against_O_pm_per_MV_per_cm": 1.03, "shift_against_O_pm_per_percent_of_strain": -2.04}, "Zr": {"coordination": 6.7, "bond_A": 2.146, "bader_charge_e": 2.69, "mean_born_charge_e": 5.36, "shift_against_O_pm_per_MV_per_cm": 0.92, "shift_against_O_pm_per_percent_of_strain": -1.33}, "O": {"coordination": 3.4, "bond_A": 2.143, "bader_charge_e": -1.34, "mean_born_charge_e": -2.66}}, "largest_shear_stress_that_the_held_shape_leaves_GPa": 0.4, "anions'_mean_polar_shift_A": 0.28, "effective_polar_frequency_per_cm": 303, "ions'_part_of_the_permittivity_33": {"linear": 22.7, "between fields of ±1 MV/cm": 22.7}, "with_the_ions_clamped": {"e33_C_per_m2": 0.64, "C33_GPa": 423}, "ions'_part_of_e33_C_per_m2": {"linear": -2.68, "between strains of ±0.5%": -2.68}}}, "tetragonal (P4₂/nmc)": {"mean_static_permittivity": {"r²SCAN+rVV10": 52.2, "r²SCAN": 61.2, "PBEsol": 59.3, "LDA": 47.4, "HSE06": 59.0}, "static_permittivity's_principal_values": {"r²SCAN+rVV10": [19.0, 68.4, 69.3], "r²SCAN": [18.1, 81.3, 84.0], "PBEsol": [26.4, 69.3, 82.2], "LDA": [28.4, 55.1, 58.7], "HSE06": [18.4, 77.7, 81.1]}, "mean_optical_permittivity": {"r²SCAN+rVV10": 5.06, "r²SCAN": 5.03, "PBEsol": 5.56, "LDA": 5.56, "HSE06": 4.7}, "Hill_bulk_and_shear_moduli_GPa": {"r²SCAN+rVV10": [183, 71]}, "gap_eV": {"r²SCAN+rVV10": 4.63, "r²SCAN": 4.64, "PBEsol": 3.96, "LDA": 4.01, "HSE06": 5.79}, "lattice_constants_A": {"r²SCAN+rVV10": [5.217, 5.083, 5.083], "r²SCAN": [5.244, 5.094, 5.094], "PBEsol": [5.192, 5.071, 5.072], "LDA": [5.122, 5.033, 5.036], "HSE06": [5.223, 5.077, 5.077]}, "share_of_Hf_and_Zr_with_eight_bonds_of_those_that_vacancies_allow": {"r²SCAN+rVV10": 1.0, "r²SCAN": 1.0, "PBEsol": 1.0, "LDA": 1.0, "HSE06": 1.0}, "what_explains_them_in_r²SCAN+rVV10": {"volume_per_cation_site_A3": 33.7, "density_g_per_cm3": 6.157, "by_element": {"Sn": {"coordination": 5.4, "bond_A": 2.058, "bader_charge_e": 2.58, "mean_born_charge_e": 4.43, "shift_against_O_pm_per_MV_per_cm": 2.62}, "Zr": {"coordination": 6.6, "bond_A": 2.152, "bader_charge_e": 2.7, "mean_born_charge_e": 5.43, "shift_against_O_pm_per_MV_per_cm": 2.6}, "O": {"coordination": 3.3, "bond_A": 2.146, "bader_charge_e": -1.34, "mean_born_charge_e": -2.68}}, "anions'_mean_tetragonal_shift_along_a_b_c_A": [0.28, 0.0, 0.03], "effective_polar_frequency_per_cm": 198, "ions'_part_of_the_permittivity_33": {"linear": 63.8, "between fields of ±1 MV/cm": 63.9}}}, "monoclinic (P2₁/c)": {"mean_static_permittivity": {"r²SCAN+rVV10": 19.5, "r²SCAN": 20.0, "PBEsol": 20.4, "LDA": 19.2, "HSE06": 19.3}, "static_permittivity's_principal_values": {"r²SCAN+rVV10": [16.0, 20.5, 22.2], "r²SCAN": [16.4, 20.8, 22.8], "PBEsol": [16.7, 21.2, 23.2], "LDA": [15.8, 20.0, 21.9], "HSE06": [16.1, 19.9, 21.9]}, "mean_optical_permittivity": {"r²SCAN+rVV10": 4.87, "r²SCAN": 4.83, "PBEsol": 5.29, "LDA": 5.28, "HSE06": 4.49}, "Hill_bulk_and_shear_moduli_GPa": {"r²SCAN+rVV10": [164, 88]}, "gap_eV": {"r²SCAN+rVV10": 3.99, "r²SCAN": 3.99, "PBEsol": 3.37, "LDA": 3.41, "HSE06": 5.14}, "lattice_constants_A": {"r²SCAN+rVV10": [5.299, 5.127, 5.22], "r²SCAN": [5.344, 5.153, 5.209], "PBEsol": [5.305, 5.128, 5.203], "LDA": [5.246, 5.084, 5.176], "HSE06": [5.338, 5.148, 5.181]}, "what_explains_them_in_r²SCAN+rVV10": {"angles_deg": [90.0, 90.0, 99.0], "volume_per_cation_site_A3": 35.03, "density_g_per_cm3": 5.922, "by_element": {"Sn": {"coordination": 6.5, "bond_A": 2.113, "bader_charge_e": 2.6, "mean_born_charge_e": 4.61, "shift_against_O_pm_per_MV_per_cm": 0.58}, "Zr": {"coordination": 6.7, "bond_A": 2.142, "bader_charge_e": 2.68, "mean_born_charge_e": 5.29, "shift_against_O_pm_per_MV_per_cm": 0.57}, "O": {"coordination": 3.4, "bond_A": 2.141, "bader_charge_e": -1.34, "mean_born_charge_e": -2.62}}, "effective_polar_frequency_per_cm": 348, "ions'_part_of_the_permittivity_33": {"linear": 15.5, "between fields of ±1 MV/cm": 15.5}}}}, "changes": {"from": "ZrO2, stress-free", "the polar phase's mean static permittivity": {"r²SCAN+rVV10": 0.0, "r²SCAN": 0.2, "PBEsol": -0.2, "LDA": -0.2, "HSE06": 0.0, "methods_agree_on_the_sign": "too close to tell"}, "the polar phase's e33, in C/m²": {"r²SCAN+rVV10": -0.38, "r²SCAN": -0.54, "PBEsol": -0.31, "LDA": -0.19, "HSE06": -0.48, "methods_agree_on_the_sign": "yes"}, "the polar phase's d33 with its plane clamped, in pm/V": {"r²SCAN+rVV10": -1.19, "r²SCAN": -1.68, "PBEsol": -1.01, "LDA": -0.59, "HSE06": -1.44, "methods_agree_on_the_sign": "yes"}, "the tetragonal phase's mean static permittivity": {"r²SCAN+rVV10": 3.5, "r²SCAN": 4.4, "PBEsol": 7.8, "LDA": 7.2, "HSE06": 6.7, "methods_agree_on_the_sign": "yes"}, "the monoclinic phase's mean static permittivity": {"r²SCAN+rVV10": -0.3, "r²SCAN": -0.1, "PBEsol": -0.2, "LDA": -0.3, "HSE06": 0.1, "methods_agree_on_the_sign": "too close to tell"}}, "r²SCAN+rVV10_structure_of_the_polar_phase": {"cell_A": [[10.551, 0.0, 0.0], [0.0, 10.113, 0.0], [0.0, 0.0, 10.166]], "fractional_positions": {"Sn": "0.9800 0.9938 0.9947; 0.7694 0.4942 0.7441", "Zr": "0.9845 0.9915 0.5009; 0.0146 0.7594 0.7509; 0.0165 0.7593 0.2501; 0.9837 0.4909 0.0007; 0.9870 0.4924 0.4982; 0.0157 0.2594 0.7493; 0.0153 0.2563 0.2498; 0.7630 0.9916 0.7495; 0.7663 0.9917 0.2493; 0.7348 0.7558 0.9996; 0.7341 0.7597 0.4994; 0.7661 0.4911 0.2516; 0.7336 0.2598 0.0001; 0.7353 0.2587 0.5009; 0.4859 0.9905 0.0004; 0.4845 0.9924 0.5004; 0.5141 0.7565 0.7493; 0.5159 0.7578 0.2505; 0.4847 0.4903 0.0010; 0.4846 0.4923 0.5010; 0.5144 0.2590 0.7518; 0.5159 0.2583 0.2516; 0.2654 0.9919 0.7519; 0.2655 0.9908 0.2501; 0.2350 0.7579 0.0020; 0.2346 0.7592 0.5013; 0.2646 0.4922 0.7510; 0.2652 0.4906 0.2499; 0.2346 0.2560 0.9998; 0.2352 0.2582 0.5001", "O": "0.8651 0.8580 0.8745; 0.8834 0.8557 0.6243; 0.8657 0.8555 0.3734; 0.8883 0.8583 0.1226; 0.9320 0.5910 0.8194; 0.8165 0.5910 0.5670; 0.9345 0.5897 0.3194; 0.8168 0.5904 0.0718; 0.8616 0.3591 0.8726; 0.8847 0.3583 0.6241; 0.8668 0.3549 0.3743; 0.8844 0.3551 0.1238; 0.9329 0.0921 0.8184; 0.8162 0.0904 0.5703; 0.9339 0.0894 0.3209; 0.8172 0.0903 0.0686; 0.6150 0.8899 0.8737; 0.6333 0.8951 0.6239; 0.6158 0.8946 0.3740; 0.6367 0.8917 0.1240; 0.6831 0.6563 0.8181; 0.5657 0.6614 0.5683; 0.6839 0.6596 0.3195; 0.5665 0.6588 0.0698; 0.6115 0.3901 0.8779; 0.6366 0.3965 0.6297; 0.6163 0.3937 0.3775; 0.6346 0.3938 0.1269; 0.6821 0.1578 0.8207; 0.5664 0.1626 0.5693; 0.6849 0.1600 0.3199; 0.5677 0.1580 0.0719; 0.3644 0.8557 0.8750; 0.3838 0.8567 0.6251; 0.3659 0.8560 0.3752; 0.3869 0.8558 0.1249; 0.4321 0.5900 0.8205; 0.3167 0.5912 0.5710; 0.4337 0.5894 0.3200; 0.3159 0.5891 0.0709; 0.3634 0.3561 0.8749; 0.3849 0.3571 0.6252; 0.3659 0.3563 0.3752; 0.3848 0.3545 0.1250; 0.4335 0.0897 0.8210; 0.3166 0.0905 0.5709; 0.4341 0.0904 0.3208; 0.3177 0.0889 0.0694; 0.1130 0.8966 0.8798; 0.1338 0.8944 0.6274; 0.1158 0.8938 0.3769; 0.1387 0.8891 0.1282; 0.1821 0.6619 0.8197; 0.0662 0.6605 0.5704; 0.1837 0.6586 0.3216; 0.0668 0.6573 0.0704; 0.1141 0.3942 0.8743; 0.1351 0.3945 0.6237; 0.1160 0.3928 0.3736; 0.1342 0.3900 0.1241; 0.1837 0.1610 0.8182; 0.0658 0.1608 0.5690; 0.1840 0.1591 0.3200; 0.0673 0.1548 0.0690"}}, "run_times": ["one phase's search with PET-MAD, and its r²SCAN+rVV10 relaxations in our DFT code, 6 runs (96 atoms): 146 to 471 s each on 8 vCPUs (AMD EPYC).", "r²SCAN+rVV10 relaxations and responses to fields and strains, for 3 phases, in our DFT code (96 atoms): 3,128 s on 16 vCPUs (AMD EPYC).", "the phases relaxed again in r²SCAN, in our DFT code, with steps from PET-MAD (96 atoms): 194 s on 8 vCPUs (AMD EPYC).", "r²SCAN relaxations and responses to fields and strains, for 3 phases, in our DFT code (96 atoms): 1,527 s on 16 vCPUs (AMD EPYC).", "the phases relaxed again in PBEsol, in our DFT code, with steps from PET-MAD (96 atoms): 218 s on 8 vCPUs (AMD EPYC).", "PBEsol relaxations and responses to fields and strains, for 3 phases, in our DFT code (96 atoms): 1,132 s on 16 vCPUs (AMD EPYC).", "the phases relaxed again in LDA, in our DFT code, with steps from PET-MAD (96 atoms): 152 s on 8 vCPUs (AMD EPYC).", "LDA relaxations and responses to fields and strains, for 3 phases, in our DFT code (96 atoms): 1,249 s on 16 vCPUs (AMD EPYC).", "HSE06 relaxations and responses to fields and strains, for 3 phases, in our DFT code (96 atoms): 352 s on one H200."]}